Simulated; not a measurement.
{"formula": "EuMgH4", "space_group": "Cmc2_1", "property": "pair of antisites", "of": {"defect": "Eu and Mg on each other's sites", "charge": 0}, "method": {"name": "r²SCAN supercell, relaxed in a fixed cell", "program": "dft", "known_error": "It wasn't checked against measurement; in our tests larger cells changed it by up to 0.52 eV, and may change it by more where the two atoms aren't neighbours or leave their sites."}, "notes": ["Only the neutral defect was calculated, though in a crystal with a gap a charged one may cost less.", "The remaining notes are on the crystal's structure and ground state.", "r²SCAN can make the volume of a compound of divalent Eu 5% too small.", "r²SCAN puts europium's filled 4f states too high, so the real gap may be much wider than r²SCAN's.", "r²SCAN can choose the wrong magnetic order, or give one to a crystal that really has none."], "caution": "Some of these results are doubtful; see the notes after them.", "structure": {"cell": {"a": 3.863, "b": 13.105, "c": 5.542}, "sites": [["Eu", "4a", 0, 0.1516, 0], ["Mg", "4a", 0, 0.4163, 0.0505], ["H", "4a", 0, 0.068, 0.5965], ["H", "4a", 0, 0.2971, 0.2522], ["H", "4a", 0, 0.3322, 0.7725], ["H", "4a", 0, 0.4555, 0.4028]], "relaxed_in": "r²SCAN", "starting_structure": "a calculated one from the Materials Project"}, "values": {"energy_to_exchange_two_nearby_atoms_eV": null}, "ground_state": {"method": "r²SCAN", "program": "dft", "energy_above_hull_meV_per_atom": 0, "magnetic_order": "ferromagnetic"}, "notes_on_the_results": {"notes": ["Its energy isn't settled. Of the 8 atoms over 5.0 Å away, it moves 1 by more than the 0.5 Å that is allowed. The largest such move is H's 0.56 Å, so the supercell may be too small for it, or the crystal unstable. In a supercell of 72 atoms that repeats every 10.4 Å, the calculation gave 1.81 eV for the exchange of Eu–Mg (3.48 Å). A lone swap's energy in this crystal may be very different, so nothing here counts as a value. A learned potential (PET-OMat) gave DFT its first guess.", "The remaining notes are on the crystal's structure and ground state.", "Learned potentials relaxed some other structures of this formula and put them higher, and DFT didn't calculate them, so one may still be lower."]}, "run_times": {"this_property": ["The learned potential PET-OMat, relaxations of a supercell with an antisite pair (72 atoms, 4 defect positions): 2.7 min on 16 vCPUs (AMD EPYC).", "r²SCAN relaxation in a fixed cell, 9 runs (72 atoms, 16 k-points, spin-polarised): from 79 s (5 steps) to 3.6 min (9 steps) on 16 vCPUs (Intel Xeon), summing to 21 min.", "r²SCAN single point, 14 runs (spin-polarised): from 24 s (72 atoms, 16 k-points) to 4.5 min (72 atoms, 72 k-points) on 16 vCPUs, summing to 21 min.", "r²SCAN single point (12 atoms, 96 k-points, spin-polarised): 14 s on 4 vCPUs (Intel Xeon).", "Together these used 12 vCPU-hours.", "Its runs, timed or not, include those on the perfect crystal."]}}